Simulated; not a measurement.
{"formula": "Li4RhIrO6", "space_group": "C2", "property": "relaxed structure and formation energy", "method": {"name": "r²SCAN", "program": "Our DFT code, and our DFT code for spin–orbit coupling, in r²SCAN's locally collinear form", "known_error": "On oxides and halides in our tests, it missed measured formation enthalpies by 0.07 eV per atom and volumes by 1% on average. Its competing phases and elements may have used any of our builds. Put on one zero, their energies agreed within 0.13 meV per atom in nine of ten, but about one magnetic run in fifty ended in another state."}, "notes": ["A learned potential took the relaxation's first steps, and DFT finished it. No distortion of lower symmetry was looked for, except any that an order of spins or orbitals brings, so the crystal may be unstable against one.", "The values with spin–orbit coupling rest on a further run, with no atom moved and the spins started along c. All the others leave it out. In our tests on six compounds, our DFT code and VASP differed by 0.01 eV per atom on average in the coupling's effect on the formation energy.", "The hull is built from a list of measured and predicted phases of these elements, in the same method. Most of those were relaxed by a learned potential and then loosely by DFT, which in a few left the potential's cell as it was.", "In our tests the cohesive energies of 22 transition metals missed by 0.4 eV per atom on average, and a compound carries its elements' errors in proportion.", "A label such as Li1 counts that element's sites, in the structure's order.", "The formation energy is relative to bcc Li, fcc Rh, fcc Ir and O₂ molecules.", "Our list of phases has no other structure of this formula, so none was compared.", "Its gap is called direct or indirect in the zone of the magnetic cell, which is twice as large as the crystal's primitive cell and folds its bands.", "Its two gaps alone don't show whether spin–orbit coupling has inverted the bands.", "The magnetic orders were compared without spin–orbit coupling, which is strong on Ir, and can change which is lowest.", "r²SCAN can choose the wrong magnetic order, or give one to a crystal that really has none."], "caution": "Some of these results are doubtful; see the notes after them.", "structure": {"cell": {"a": 5.144, "b": 8.698, "c": 5.118, "beta": 110.02}, "sites": [["Li", "2a", 0, 0, 0], ["Li", "2a", 0, 0.3211, 0], ["Li", "2a", 0, 0.6632, 0], ["Li", "2b", 0, 0.1611, 0.5], ["Rh", "2b", 0, 0.8245, 0.5], ["Ir", "2b", 0, 0.4984, 0.5], ["O", "4c", 0.2406, 0.658, 0.7468], ["O", "4c", 0.2477, 0.4904, 0.27], ["O", "4c", 0.2462, 0.3373, 0.7308]], "relaxed_in": "r²SCAN", "before_relaxation": {"source": "a calculated one from the Open Quantum Materials Database", "space_group": "C2", "cell": {"a": 5.088, "b": 8.784, "c": 5.089, "beta": 109.62}, "sites": [["Li", "2a", 0, 0, 0], ["Li", "2a", 0, 0.3199, 0], ["Li", "2a", 0, 0.6622, 0], ["Li", "2b", 0, 0.1607, 0.5], ["Rh", "2b", 0, 0.8271, 0.5], ["Ir", "2b", 0, 0.4943, 0.5], ["O", "4c", 0.2393, 0.6586, 0.7423], ["O", "4c", 0.2451, 0.4903, 0.2609], ["O", "4c", 0.2485, 0.3335, 0.7398]]}}, "values": {"formation_energy_eV_per_atom": -1.58, "energy_above_hull_meV_per_atom": 1, "cohesive_energy_eV_per_atom": 4.57, "band_gap_eV": 0.06, "gap_is_direct": false, "least_direct_gap_eV": 0.18, "density_g_per_cm3": 6.46, "volume_Å3_per_atom": 8.97, "magnetic_order": "antiferromagnetic", "kind_of_order_is_decided_in_this_method": false, "net_moment_μB_per_formula_unit": 0.0, "formation_energy_with_spin_orbit_eV_per_atom": -1.595, "band_gap_with_spin_orbit_eV": 0.16, "dimensions_of_bonding": 3, "is_polar": true, "nearest_neighbours_Å": {"Ir–O": 1.98, "Rh–O": 2.03, "Li–O": 2.04}, "neighbours": {"Li1, Li2 and Li3": "6 O at 2.04 to 2.20 Å [LiO₆ octahedron, angles 84 to 95°]", "Li4": "6 O (2 at 2.06, 2 at 2.08 and 2 at 2.13 Å) [LiO₆ octahedron, angles 85 to 94°]", "Rh": "6 O (2 at 2.03 and 4 at 2.04 Å) [RhO₆ octahedron, angles 84 to 93°]", "Ir": "6 O (2 at 1.98, 2 at 2.00 and 2 at 2.01 Å) [IrO₆ octahedron, angles 85 to 92°]", "O1, O2 and O3": "1 Ir at 1.98 to 2.01 Å, 1 Rh at 2.03 to 2.04 Å and 4 Li at 2.04 to 2.20 Å"}, "shortest_distances_of_other_pairs_Å": {"Li–Li": 2.79, "Rh–Ir": 2.84, "Li–Rh": 2.92, "Li–Ir": 2.93}, "lowest_mixture_of_other_formulas": [{"formula": "Li3IrO4", "space_group": "C2/m", "share_of_atoms": 0.431, "formation_energy_eV_per_atom": -1.658, "structure_is_from": "OQMD"}, {"formula": "Li23Rh17O40", "space_group": "P-1", "share_of_atoms": 0.392, "formation_energy_eV_per_atom": -1.508, "structure_is_by_analogy": true}, {"formula": "Li2IrO3", "space_group": "C2/m", "share_of_atoms": 0.176, "formation_energy_eV_per_atom": -1.557, "structure_is_by_analogy": true}], "energy_above_that_mixture_meV_per_atom": 1}, "notes_on_the_results": {"notes": ["Through their 6 O, Li1 to Li3 each share edges with 8 Li, 2 Rh and 2 Ir, and corners with 2 Li (Li–O–Li 174 to 177°), 2 Rh and 2 Ir. Through its 6 O, Li4 shares edges with 6 Li, 3 Rh and 3 Ir, and corners with 6 Li (Li–O–Li 174 to 177°). Through its 6 O, Rh shares edges with 9 Li and 3 Ir, and corners with 6 Li. Through its 6 O, Ir shares edges with 9 Li and 3 Rh, and corners with 6 Li.", "The relaxed crystal is itself among the listed phases, one from OQMD.", "The magnetic order is undecided, since the lowest states are too close to rank with confidence.", "Without a U, the gap in r²SCAN of a compound with moments on an open d shell can be several times too narrow.", "The two runs' gaps are 0.16 eV with the coupling and 0.07 eV without it. The gap with the coupling is given as it stands, so its difference from the ground state's own gap includes the change of PAW data. The spins' common axis was held where it started, and another may be lower in energy.", "With spin–orbit coupling, Ir's spin density can point many ways within each atom, and r²SCAN has no unique form for that. The run with it takes the locally collinear form, which follows the spin's direction at each point. The gap and Ir's spin can depend strongly on that choice, and on the code. The projected form, which is our DFT code's default and takes only the spin along one axis, tends to give narrower gaps, and the multicollinear form wider ones. None is known to be the most accurate. We haven't tested this form's energies or densities of states against another code."]}, "run_times": {"relaxation_and_ground_state": ["The learned potential PET-MAD, first guess at the structure, which DFT may not use (12 atoms): 13 s on 4 vCPUs (AMD EPYC).", "Our DFT code, r²SCAN single point, 2 runs (12 atoms): 19 s (256 k-points, light settings) and 26 s (100 k-points, spin-polarised) on 4 vCPUs (Intel Xeon).", "Our DFT code, r²SCAN single point, 20 runs (spin-polarised): from 5 s (12 atoms, 256 k-points, light settings) to 2.0 min (24 atoms, 500 k-points) on 16 vCPUs, summing to 8.2 min.", "Our DFT code, r²SCAN relaxation, 2 runs (spin-polarised): 31 s (12 atoms, 360 k-points, 12 steps) and 64 s (24 atoms, 90 k-points, 10 steps) on 16 vCPUs (AMD EPYC).", "Our DFT code, r²SCAN single point with band energies, 2 runs (24 atoms, 500 k-points, spin-polarised): 54 s (bands at 14 k-points) and 59 s (bands at 306 k-points) on 16 vCPUs.", "Our DFT code, r²SCAN single point with band energies (24 atoms, 147 k-points, bands at 12 k-points, spin-polarised): 78 s on 4 vCPUs (Intel Xeon).", "Our DFT code, r²SCAN+SOC single point with band energies (24 atoms, 147 k-points, bands at 12 k-points, with a search for the band edges over many further k-points): 9.1 min on 4 vCPUs (Intel Xeon).", "Together these used 3.9 vCPU-hours."]}}